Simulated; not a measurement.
{"formula": "HfZr4Ru5", "space_group": "P4/mmm", "property": "plasma frequency and Fermi velocity", "method": {"name": "r²SCAN", "program": "The DFT code and BoltzTraP2 26.3.1", "known_error": "In our tests on 28 metals, its plasma frequencies missed the measured ones by 13% in the median and were mostly too high, most of all in the magnets Fe and FeSn, at 1.7 and 2.6 times the measured."}, "notes": ["BoltzTraP2 interpolated the bands from 795 irreducible k-points. The sums over the Fermi surface are at 300 K, without spin–orbit coupling. The plasma frequency is Drude's, unscreened. All electrons are taken to have one mean free path λ, which isn't calculated. Correlations that make electrons heavier are left out."], "structure": {"cell": {"a": 3.252, "c": 16.275}, "sites": [["Hf", "1a", 0, 0, 0], ["Zr", "2g", 0, 0, 0.1994], ["Zr", "2g", 0, 0, 0.3998], ["Ru", "1d", 0.5, 0.5, 0.5], ["Ru", "2h", 0.5, 0.5, 0.0985], ["Ru", "2h", 0.5, 0.5, 0.2993]], "relaxed_in": "r²SCAN", "starting_structure": "a calculated one from the Open Quantum Materials Database"}, "values": {"plasma_frequency_eV": 4.42, "rms_fermi_velocity_1e5_m_per_s": 7.59, "resistivity_times_mean_free_path_1e-16_ohm_m2": 19.9, "lowest_plasma_frequency_eV": 4.23, "highest_plasma_frequency_eV": 4.51, "resistivity_times_mean_free_path_along_best_axis_1e-16_ohm_m2": 19.3, "resistivity_times_mean_free_path_along_worst_axis_1e-16_ohm_m2": 21.1}, "ground_state": {"method": "r²SCAN", "program": "dft", "energy_above_hull_meV_per_atom": 1, "magnetic_order": "none"}, "notes_on_the_results": {"notes": ["The plasma frequency is 4.51 eV in the ab plane and 4.23 along c, with a root mean square of 4.42. On their own k-mesh, these sums have 0.22 states per eV and atom at the Fermi level.", "The resistivity times λ is 19.3 × 10⁻¹⁶ Ω m² in the ab plane and 21.1 along c, with a harmonic mean of 19.9."]}, "run_times": {"this_property": ["r²SCAN single point with band energies (10 atoms, 288 k-points, bands at 56 k-points): 19 s on 4 vCPUs (AMD EPYC).", "r²SCAN single point with band energies, 6 runs (10 atoms, 288 k-points): from 10 s (bands at 128 k-points) to 24 s (bands at 795 k-points) on 16 vCPUs (AMD EPYC), summing to 1.8 min.", "BoltzTraP2, band interpolation and Boltzmann transport, 4 runs (10 atoms, 11 bands): from 10 s (128 irreducible k-points) to 16 s (795 irreducible k-points) on 4 vCPUs (AMD EPYC), summing to 50 s.", "Together these used 33 vCPU-minutes."]}}